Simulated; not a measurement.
{"formula": "C10H22N2O4Zn", "space_group": "C2/c", "property": "electric field gradients and quadrupole couplings", "method": {"name": "r²SCAN+rVV10", "program": "dft", "known_error": "In our tests on 74 crystals, 83 quadrupole couplings of various elements lay typically 10% from the measured ones, and within 25% four times in five, though small ones can be far off."}, "notes": ["The gradients are for atoms at rest. Vzz is the tensor's principal value of largest size. A coupling is the size of eQVzz/h, for the isotope's tabulated quadrupole moment Q (Stone, IAEA, INDC(NDS)-0833, 2021). A site's number counts its element's sites in the structure's order.", "Our tests had no ²H, and no ¹⁴N in a molecule. Where water or a CH₃, NH₃ or NH₄ group turns, a measured coupling is an average, and can be far smaller.", "The remaining notes are on the crystal's structure and ground state.", "In a crystal of molecules, the gap in r²SCAN+rVV10 was typically 35 to 45% narrower than by G₀W₀ in our tests."], "caution": "Some of these results are doubtful; see the notes after them.", "structure": {"cell": {"a": 14.805, "b": 7.161, "c": 11.991, "beta": 96.73}, "sites": [["N", "8f", 0.0908, 0.0364, 0.2175], ["H", "8f", -0.0032, 0.2063, 0.1215], ["H", "8f", 0.0751, 0.3329, 0.2148], ["H", "8f", 0.0757, 0.0119, 0.5439], ["H", "8f", 0.0849, 0.4233, 0.523], ["H", "8f", 0.1374, 0.0827, 0.3884], ["H", "8f", 0.1654, 0.1375, 0.6225], ["H", "8f", 0.17, 0.4092, 0.0538], ["H", "8f", 0.1787, 0.1046, 0.0955], ["H", "8f", 0.1913, 0.3995, 0.4663], ["H", "8f", 0.2036, 0.0734, 0.817], ["H", "8f", 0.2105, 0.1707, 0.2922], ["Zn", "4e", 0, 0.8224, 0.25], ["C", "8f", 0.0332, 0.2064, 0.2062], ["C", "8f", 0.1021, 0.3899, 0.8871], ["C", "8f", 0.1301, 0.0038, 0.6132], ["C", "8f", 0.1397, 0.5029, 0.9879], ["C", "8f", 0.165, 0.0563, 0.3096], ["O", "8f", 0.0343, 0.2826, 0.9004], ["O", "8f", 0.1347, 0.3999, 0.7962]], "relaxed_in": "r²SCAN+rVV10", "starting_structure": "a measured one from the Crystallography Open Database"}, "values": {"sites": {"N": {"Vzz_1e21_V_per_m2": -8.36, "asymmetry": 0.02, "Vzz_axis": "at 71° to its shortest bond (to C)", "isotope": "14N", "quadrupole_coupling_size_MHz": 4.13, "highest_NQR_line_MHz": 3.12}, "H1": {"Vzz_1e21_V_per_m2": 2.68, "asymmetry": 0.07, "isotope": "2H", "quadrupole_coupling_size_MHz": 0.185, "highest_NQR_line_MHz": 0.142}, "H2": {"Vzz_1e21_V_per_m2": 2.52, "asymmetry": 0.06, "isotope": "2H", "quadrupole_coupling_size_MHz": 0.174, "highest_NQR_line_MHz": 0.133}, "H3": {"Vzz_1e21_V_per_m2": 2.79, "asymmetry": 0.1, "isotope": "2H", "quadrupole_coupling_size_MHz": 0.193, "highest_NQR_line_MHz": 0.15}, "H4": {"Vzz_1e21_V_per_m2": 2.64, "asymmetry": 0.03, "isotope": "2H", "quadrupole_coupling_size_MHz": 0.183, "highest_NQR_line_MHz": 0.138}, "H5": {"Vzz_1e21_V_per_m2": 2.82, "asymmetry": 0.08, "isotope": "2H", "quadrupole_coupling_size_MHz": 0.195, "highest_NQR_line_MHz": 0.15}, "H6": {"Vzz_1e21_V_per_m2": 2.75, "asymmetry": 0.07, "isotope": "2H", "quadrupole_coupling_size_MHz": 0.19, "highest_NQR_line_MHz": 0.146}, "H7": {"Vzz_1e21_V_per_m2": 2.86, "asymmetry": 0.03, "isotope": "2H", "quadrupole_coupling_size_MHz": 0.197, "highest_NQR_line_MHz": 0.15}, "H8": {"Vzz_1e21_V_per_m2": 2.7, "asymmetry": 0.08, "isotope": "2H", "quadrupole_coupling_size_MHz": 0.186, "highest_NQR_line_MHz": 0.144}, "H9": {"Vzz_1e21_V_per_m2": 2.87, "asymmetry": 0.02, "isotope": "2H", "quadrupole_coupling_size_MHz": 0.199, "highest_NQR_line_MHz": 0.15}, "H10": {"Vzz_1e21_V_per_m2": 2.77, "asymmetry": 0.07, "isotope": "2H", "quadrupole_coupling_size_MHz": 0.192, "highest_NQR_line_MHz": 0.147}, "H11": {"Vzz_1e21_V_per_m2": 2.68, "asymmetry": 0.09, "isotope": "2H", "quadrupole_coupling_size_MHz": 0.185, "highest_NQR_line_MHz": 0.143}, "Zn": {"Vzz_1e21_V_per_m2": -4.25, "asymmetry": 0.75, "isotope": "67Zn", "quadrupole_coupling_size_MHz": 12.5, "highest_NQR_line_MHz": 3.46}, "C1": {"Vzz_1e21_V_per_m2": 2.85, "asymmetry": 0.35}, "C2": {"Vzz_1e21_V_per_m2": 3.95, "asymmetry": 0.43}, "C3": {"Vzz_1e21_V_per_m2": 2.83, "asymmetry": 0.11}, "C4": {"Vzz_1e21_V_per_m2": 0.76, "asymmetry": 0.88}, "C5": {"Vzz_1e21_V_per_m2": 2.86, "asymmetry": 0.08}, "O1": {"Vzz_1e21_V_per_m2": 10.1, "asymmetry": 0.71, "isotope": "17O", "quadrupole_coupling_size_MHz": 6.26, "highest_NQR_line_MHz": 1.74}, "O2": {"Vzz_1e21_V_per_m2": -13.2, "asymmetry": 0.3, "isotope": "17O", "quadrupole_coupling_size_MHz": 8.14, "highest_NQR_line_MHz": 2.4}}}, "ground_state": {"method": "r²SCAN+rVV10", "program": "dft", "energy_above_hull_meV_per_atom": 107, "magnetic_order": "none"}, "notes_on_the_results": {"notes": ["Among the atoms of N, Vzz lies along 2 different directions.", "By Löwdin's projections, N's p orbital along the axis of Vzz holds 1.64 electrons, and the two across it 1.16 each on average. These counts move charge from anions to cations, so they compare only between sites with like neighbours, and to about 0.03 electron. In our tests such counts followed large changes of a gradient, but not always those of about 10%.", "Where the asymmetry is near 1, Vzz's sign and axis say little.", "The remaining notes are on the crystal's structure and ground state.", "Its volume ends 8% smaller than in the measured structure from which it began. The calculation leaves out thermal and zero-point expansion."]}, "run_times": {"this_property": ["r²SCAN+rVV10 single point with electric field gradients (78 atoms, 72 k-points): 34 s on 16 vCPUs (Intel Xeon).", "r²SCAN+rVV10 single point (78 atoms, 72 k-points): 44 s on 16 vCPUs (Intel Xeon).", "Together these used 21 vCPU-minutes."]}}